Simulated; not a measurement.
{"formula": "KMnF4·H2O", "space_group": "C2/c", "property": "band gap and magnetic moments under pressure", "method": {"name": "r²SCAN+U (U = 1.7 eV on Mn), from cells of slightly less and more volume with the shape and atoms relaxed, at 0 K", "program": "dft", "known_error": "In our tests of r²SCAN on nine mostly stiff crystals without moments, the gap's dE/d ln V was on average 1.0 eV from the measured one and its dE/dP 7 meV per GPa, though a soft crystal's error per GPa can be many times that, and those tests say nothing of a magnet's slopes."}, "notes": ["The remaining notes are on the crystal's structure and ground state.", "In our tests on five chlorides and bromides, the gap in r²SCAN with a U was up to 1.5 eV too narrow. We have tested no fluoride, whose gap may be several eV too narrow.", "r²SCAN+U can choose the wrong magnetic order, or give one to a crystal that really has none."], "caution": "Some of these results are doubtful; see the notes after them.", "structure": {"cell": {"a": 13.706, "b": 6.181, "c": 10.332, "beta": 103.42}, "sites": [["K", "8f", 0.0784, 0.2392, 0.4432], ["Mn", "4c", 0.25, 0.25, 0], ["Mn", "4e", 0, 0.7468, 0.25], ["O", "8f", 0.2389, 0.3165, 0.1976], ["H", "8f", 0.1804, 0.4052, 0.2003], ["H", "8f", 0.2035, 0.1059, 0.7496], ["F", "8f", 0.069, 0.4689, 0.6826], ["F", "8f", 0.073, 0.0394, 0.6886], ["F", "8f", 0.1013, 0.2416, 0.9404], ["F", "8f", 0.2476, 0.4642, 0.4643]], "relaxed_in": "r²SCAN+U (U = 1.7 eV on Mn)", "starting_structure": "a measured one from the Crystallography Open Database"}, "values": {"gap_slope_with_pressure_meV_per_GPa": -53.4, "gap_slope_with_log_volume_eV": 1.3, "least_direct_gap_slope_with_log_volume_eV": null, "log_moment_slope_with_log_volume": 0.07, "hydrostatic_bulk_modulus_GPa": 24.4}, "ground_state": {"method": "r²SCAN+U", "program": "dft", "energy_above_hull_meV_per_atom": 3, "band_gap_eV": 2.0, "magnetic_order": "ferrimagnetic"}, "notes_on_the_results": {"notes": ["With 2% less and more volume (steps of 0.02 in ln V), and the shape and atoms relaxed, in the same magnetic order, the pressure changes by +0.53 and −0.45 GPa, which is a bulk modulus of 24.4 GPa. Each 1% of volume changes a by 0.19%, b by 0.35% and c by 0.54%, and the angles too.", "The r²SCAN+U gap changes by −22 meV when squeezed and by +30 meV when stretched, so dE/d ln V is 1.30 eV and dE/dP is −53.4 meV per GPa.", "The least direct gap changes by +3 meV when squeezed and by +10 meV when stretched. Those make no single slope. The squeezed side alone gives a dE/d ln V of −0.16 eV and the stretched side 0.49, and neither counts as a result.", "The integral of the spin density's size, which is 0.45 μB per atom, changes by −0.14% when squeezed and by +0.15% when stretched, so d ln m/d ln V is 0.07."]}, "run_times": {"this_property": ["r²SCAN+U relaxation in a fixed cell, 7 runs (36 atoms, 100 k-points, spin-polarised): from 31 s (2 steps) to 1.9 min (8 steps) on 16 vCPUs (AMD EPYC), summing to 8.0 min.", "r²SCAN+U single point with band energies, 3 runs (36 atoms, 100 k-points, spin-polarised): from 34 s to 37 s (both of those: bands at 43 k-points) on 16 vCPUs (AMD EPYC), summing to 1.8 min.", "Together these used 2.6 vCPU-hours."]}}